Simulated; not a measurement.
{"formula": "CoMnIO6", "space_group": "P-31c", "property": "relaxed structure and formation energy", "method": {"name": "r²SCAN+U (U = 2.3 eV on Co and 1.7 eV on Mn)", "program": "dft", "known_error": "On oxides and halides with a U in our tests, it missed measured formation enthalpies by 0.03 eV per atom and volumes by 1% on average. Its competing phases and elements may have used any of our builds. Put on one zero, their energies agreed within 0.13 meV per atom in nine of ten, but about one magnetic run in fifty ended in another state."}, "notes": ["A learned potential took the relaxation's first steps, and DFT finished it. No distortion of lower symmetry was looked for, except any that an order of spins or orbitals brings, so the crystal may be unstable against one.", "The values with spin–orbit coupling rest on a further run, with no atom moved and the spins started along c. All the others leave it out.", "The hull is built from a list of measured and predicted phases of these elements, in the same method. Most of those were relaxed by a learned potential and then loosely by DFT, which in a few left the potential's cell as it was.", "The energies of the metals with a U, and of O₂, F₂ and Cl₂, each have a shift that is fitted to measured formation enthalpies.", "Our list of phases has no other structure of this formula, so none was compared.", "In our tests on oxides of divalent Mn or Ni, the gap in r²SCAN with a U was mostly too narrow, by up to 1.8 eV.", "r²SCAN+U can choose the wrong magnetic order, or give one to a crystal that really has none."], "values": {"formation_energy_eV_per_atom": -1.061, "energy_above_hull_meV_per_atom": 42, "band_gap_eV": 2.4, "gap_is_direct": false, "least_direct_gap_eV": 2.46, "density_g_per_cm3": 5.64, "volume_Å3_per_atom": 11.01, "magnetic_order": "antiferromagnetic", "kind_of_order_is_decided_in_this_method": true, "net_moment_μB_per_formula_unit": 0.0, "formation_energy_with_spin_orbit_eV_per_atom": -1.052, "band_gap_with_spin_orbit_eV": 2.41, "dimensions_of_bonding": 3, "is_polar": false, "nearest_neighbours_Å": {"I–O": 1.89, "Co–O": 1.9, "Mn–O": 2.2}, "neighbours": {"Co": "6 O at 1.90 Å [CoO₆ octahedron, angles 82 to 93°]", "Mn": "6 O at 2.20 Å [MnO₆ octahedron]", "I": "6 O at 1.89 Å [IO₆ octahedron, angles 83 to 93°]", "O": "1 I at 1.89 Å, 1 Co at 1.90 Å (I–O–Co 98°) and 1 Mn at 2.20 Å"}, "shortest_distances_of_other_pairs_Å": {"Co–Mn": 3.69}, "lowest_mixture_of_other_formulas": [{"formula": "Co(IO3)2", "space_group": "P2_1", "share_of_atoms": 0.5, "formation_energy_eV_per_atom": -0.644, "structure_is_from": "the Materials Project"}, {"formula": "MnO2", "space_group": "P4_2/mnm", "share_of_atoms": 0.333, "formation_energy_eV_per_atom": -1.836, "structure_is_from": "the Materials Project"}, {"formula": "Co3O4", "space_group": "Fd-3m", "share_of_atoms": 0.13, "formation_energy_eV_per_atom": -1.309, "structure_is_from": "the Materials Project"}, {"formula": "O2", "share_of_atoms": 0.037}], "energy_above_that_mixture_meV_per_atom": 42}, "structure": {"cell": {"a": 4.947, "c": 9.349}, "sites": [["Co", "2c", "1/3", "2/3", 0.25], ["Mn", "2b", 0, 0, 0], ["I", "2d", "2/3", "1/3", 0.25], ["O", "12i", 0.0021, 0.3618, 0.6384]], "relaxed_in": "r²SCAN+U (U = 2.3 eV on Co and 1.7 eV on Mn)", "before_relaxation": {"source": "a calculated one from the Alexandria database", "space_group": "P-31c", "cell": {"a": 5.001, "c": 9.487}, "sites": [["Co", "2c", "1/3", "2/3", 0.25], ["Mn", "2b", 0, 0, 0], ["I", "2d", "2/3", "1/3", 0.25], ["O", "12i", 0.0004, 0.362, 0.6383]]}}, "notes_on_the_results": {"notes": ["Through its 6 O, Co shares edges with 3 I, and corners with 6 Mn. Through its 6 O, Mn shares corners with 6 Co and 6 I. Through its 6 O, I shares edges with 3 Co, and corners with 6 Mn.", "The formation energy is relative to Co's fitted energy, Mn's fitted energy, solid I₂ and O₂'s fitted energy.", "Occupations of the d shells' natural orbitals, out of 1 for each spin, with U = 2.3 eV on Co and 1.7 eV on Mn: Co, 0.99 × 3, 0.33 × 2 in both spins; Mn, majority 1.00, 0.99 × 2, 0.98 × 2 and minority 0.08 × 2, 0.03, 0.02 × 2.", "The band gap is indirect, from L to Γ. The least direct gap lies at Γ."]}, "run_times": {"relaxation_and_ground_state": ["The learned potential PET-OMat, first guess at the structure, which DFT may not use (18 atoms): 12 s on 4 vCPUs (AMD EPYC).", "r²SCAN+U single point, 13 runs (spin-polarised): from 12 s (18 atoms, 48 k-points, light settings) to 92 s (18 atoms, 108 k-points, light settings) on 4 vCPUs (Intel Xeon), summing to 8.7 min.", "r²SCAN+U single point, 9 runs (spin-polarised): from 16 s (18 atoms, 256 k-points) to 1.8 min (72 atoms, 16 k-points, light settings) on 16 vCPUs (Intel Xeon), summing to 6.8 min.", "r²SCAN+U search for the lowest filling of the orbitals, 2 runs (18 atoms, spin-polarised, light settings): 2.7 min (18 k-points) and 15 min (12 k-points) on 4 vCPUs (Intel Xeon).", "r²SCAN+U relaxation (18 atoms, 75 k-points, spin-polarised, 5 steps): 24 s on 16 vCPUs (Intel Xeon).", "r²SCAN+U single point with band energies, 2 runs (18 atoms, 256 k-points, spin-polarised): 20 s (bands at 25 k-points) and 45 s (bands at 70 k-points) on 16 vCPUs (Intel Xeon).", "r²SCAN+U single point with band energies (18 atoms, 48 k-points, bands at 11 k-points, spin-polarised): 26 s on 4 vCPUs (Intel Xeon).", "r²SCAN+U+SOC single point with band energies (18 atoms, 48 k-points, bands at 11 k-points): 24 s on 16 vCPUs (Intel Xeon).", "Together these used 4.1 vCPU-hours."]}}